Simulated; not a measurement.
{"formula": "Zr4Fe", "space_group": "I4/m", "property": "Bader charges", "method": {"name": "r²SCAN, with Bader's analysis of the density", "program": "our DFT code", "known_error": "In our tests on over 100 crystals, our DFT code's and VASP's mean charges of an element differed by 0.01 e in the median, and by about 0.3 e at most, in perchlorates, where our DFT code's match a calculation with all the electrons."}, "notes": ["A Bader charge is not an oxidation state: in a salt it's usually smaller, and in an alloy it also counts how the atoms share the space.", "Our own script averages the atoms' charges, and gives any maximum of the density on a bond between two like atoms of a non-metal or metalloid to those atoms.", "Electrons between the atoms, as in an electride, count as an atom's unless the density has a maximum there.", "The remaining notes are on the crystal's structure and ground state.", "r²SCAN puts the magnetic metals Cr, Fe and Co too low in energy beside many of their compounds, so one that has been made can seem unstable, most of all where that element is among its competing phases.", "r²SCAN can give a metal moments that are too large, or that the real one lacks, and can choose the wrong order."], "values": {"mean_charges_e": {"Zr": 0.4, "Fe": -1.61}, "mean_basin_volumes_Å3": {"Zr": 20.4, "Fe": 21.0}}, "structure": {"cell": {"a": 7.883, "c": 3.303}, "sites": [["Zr", "8h", 0.2292, 0.4178, 0], ["Fe", "2a", 0, 0, 0]], "relaxed_in": "r²SCAN", "starting_structure": "a calculated one from the Alexandria database"}, "ground_state": {"method": "r²SCAN", "program": "our DFT code", "energy_above_hull_meV_per_atom": 85, "magnetic_order": "antiferromagnetic"}, "run_times": {"this_property": ["Our DFT code, r²SCAN single point with Bader charges (10 atoms, 450 k-points, spin-polarised): 39 s on 16 vCPUs (AMD EPYC)."]}}